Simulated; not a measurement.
{"formula": "K2CaInSb2", "space_group": "Ibam", "property": "orbital make-up of the electronic states", "method": {"name": "r²SCAN+rVV10, with Löwdin's projections of the states", "program": "our DFT code", "known_error": "In our tests on 61 crystals, our DFT code and VASP agreed within 0.05 eV on a centre and 1 point on a share nine times in ten, but another choice of orbitals often changes a share by 10 to 60% of itself, and typically moves a centre by 0.1 eV, or by 0.3 for an early metal's d and 0.7 for a metal's p."}, "notes": ["Our DFT code projects the states on free atoms' orbitals, made orthogonal by Löwdin's method, and our own script averages over energy, so counts and shares are approximate.", "A shell's centre is the mean energy of the middle 80% of its filled states, over all its element's atoms, and its marks are the means around their 10% and 90% points. Its count includes its share of the bonds, so a formally empty shell has one too.", "Energies are from the Fermi level, and states are counted down to −17 eV. A shell may have gaps between its marks, so its centre is a mean and needn't be a level. Weight in a distant band can pull a mark far out, and the centre too.", "Densities of states are of both spins, and are converged to about 5%, except beside narrow peaks and in dips. Those at the Fermi level are averaged over about 0.1 eV, so beside a steep edge they take in its tail.", "The empty d shell of K isn't projected on, though those of Ca, Sr and Ba are. So the other atoms' figures take in part of that weight, and can read up to about a fifth higher than they would beside one of those three.", "The rest of the states lies in shells that aren't named, such as most elements' outer s, or in no orbital, as between the atoms. Most metals' empty p shells aren't projected on, so their neighbours' counts and shares take in part of that weight.", "The empty d shell of Ca is projected on for the shares, and not for the counts.", "The d shell of Ca is wide enough to take in part of the neighbours' states, so its weight at the Fermi level can be too high.", "These states are calculated without spin–orbit coupling, which would split In 5p and Sb 5p."], "values": {"filled_shells": {"K 3p": {"electrons_per_atom": 6.0, "centre_eV": -15.72, "lower_mark_eV": -15.8, "upper_mark_eV": -15.7}, "In 5s": {"electrons_per_atom": 1.5, "centre_eV": -5.07, "lower_mark_eV": -8.9, "upper_mark_eV": -0.3}, "In 5p": {"electrons_per_atom": 1.8, "centre_eV": null, "lower_mark_eV": null, "upper_mark_eV": -2.1}, "Sb 5s": {"electrons_per_atom": 1.7, "centre_eV": -9.4, "lower_mark_eV": -10.1, "upper_mark_eV": -6.8}, "Sb 5p": {"electrons_per_atom": 4.3, "centre_eV": -2.39, "lower_mark_eV": -4.3, "upper_mark_eV": -1.5}}, "states_at_the_fermi_level_per_eV_per_atom": 0.22, "mean_states_per_eV_per_atom_in_ranges_from_the_fermi_level": {"−1.5 to 0 eV": 0.11, "−0.3 to 0 eV": 0.3, "0 to 0.3 eV": 0.28, "0 to 1.5 eV": 0.48}, "shares_at_the_fermi_level_percent": {"Sb 5p": 38, "In 5s": 27, "Ca 3d": 10, "In 5p": 5, "Sb 5s": 3, "the rest": 17}, "states_at_the_fermi_level_per_eV_per_atom_of_its_element": {"Ca 3d": 0.13, "In 5s": 0.37, "In 5p": 0.067, "Sb 5s": 0.02, "Sb 5p": 0.25}}, "structure": {"cell": {"a": 7.034, "b": 16.576, "c": 7.383}, "sites": [["K", "8j", 0.2338, 0.3222, 0], ["Ca", "4a", 0, 0, 0.25], ["In", "4b", 0.5, 0, 0.25], ["Sb", "8j", 0.2456, 0.607, 0]], "relaxed_in": "r²SCAN+rVV10", "starting_structure": "a calculated one from the Alexandria database"}, "ground_state": {"method": "r²SCAN+rVV10", "program": "our DFT code", "energy_above_hull_meV_per_atom": 66, "magnetic_order": "none"}, "notes_on_the_results": {"notes": ["Part of In 5p lies far down, among the s bands, which pull its lower mark down to −9.5 eV, and can pull its centre too, which comes out at −4.06 eV, so neither is given as a value.", "Within 1.5 eV of the Fermi level the density of states, per eV and atom and averaged over about 0.1 eV, is highest (0.96) at +1.05 eV. Unaveraged, it is under 0.002, as in a gap or a very light band, from about −1.58 to −0.83 eV."]}, "run_times": {"this_property": ["Our DFT code, r²SCAN+rVV10 single point with density of states, 2 runs (12 atoms, 6×6×6 k-mesh, 10×10×10 k-mesh for the density of states): 75 s to 1.9 min each on 16 vCPUs (Intel Xeon).", "Of these, the runs added for the analysis of the shells (methods run: r²SCAN+rVV10) used 20 vCPU-minutes.", "Of these, the runs added for the analysis of the Fermi level (methods run: r²SCAN+rVV10) used 30 vCPU-minutes.", "A calculation may also rest on runs that weren't added for it."]}}